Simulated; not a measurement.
{"formula": "Fe5Pt3", "space_group": "Cmmm", "property": "orbital make-up of the electronic states", "method": {"name": "r²SCAN, with Löwdin's projections of the states", "program": "our DFT code", "known_error": "In our tests on 61 crystals, our DFT code and VASP agreed within 0.05 eV on a centre and 1 point on a share nine times in ten, but another choice of orbitals often changes a share by 10 to 60% of itself, and typically moves a centre by 0.1 eV, or by 0.3 for an early metal's d and 0.7 for a metal's p."}, "notes": ["Our DFT code projects the states on free atoms' orbitals, made orthogonal by Löwdin's method, and our own script averages over energy, so counts and shares are approximate.", "A shell's centre is the mean energy of the middle 80% of its filled states, over all its element's atoms, and its marks are the means around their 10% and 90% points. Its count includes its share of the bonds, so a formally empty shell has one too.", "Energies are from the Fermi level, and states are counted down to −12 eV. A shell may have gaps between its marks, so its centre is a mean and needn't be a level. Weight in a distant band can pull a mark far out, and the centre too.", "Densities of states are of both spins, and are converged to about 5%, except beside narrow peaks and in dips. Those at the Fermi level are averaged over about 0.1 eV, so beside a steep edge they take in its tail.", "The rest of the states lies in shells that aren't named, such as most elements' outer s, or in no orbital, as between the atoms. Most metals' empty p shells aren't projected on, so their neighbours' counts and shares take in part of that weight.", "These states are calculated without spin–orbit coupling, which would split Pt 5d.", "The remaining notes are on the crystal's structure and ground state.", "r²SCAN puts the magnetic metals Cr, Fe and Co too low in energy beside many of their compounds, so one that has been made can seem unstable, most of all where that element is among its competing phases.", "r²SCAN can give a metal moments that are too large, or that the real one lacks, and can choose the wrong order."], "values": {"filled_shells": {"Fe 3d": {"electrons_per_atom": 6.6, "centre_eV": -3.08, "lower_mark_eV": -5.3, "upper_mark_eV": -0.8}, "Pt 5d": {"electrons_per_atom": 9.1, "centre_eV": -3.86, "lower_mark_eV": -6.0, "upper_mark_eV": -1.4}}, "states_at_the_fermi_level_per_eV_per_atom": 0.55, "mean_states_per_eV_per_atom_in_ranges_from_the_fermi_level": {"−1.5 to 0 eV": 0.94, "−0.3 to 0 eV": 0.69, "0 to 0.3 eV": 0.64, "0 to 1.5 eV": 0.74}, "shares_at_the_fermi_level_percent": {"Fe 3d": 66, "Pt 5d": 15, "the rest": 20}, "states_at_the_fermi_level_per_eV_per_atom_of_its_element": {"Fe 3d": 0.58, "Pt 5d": 0.22}}, "structure": {"cell": {"a": 7.597, "b": 7.423, "c": 3.85}, "sites": [["Fe", "2a", 0, 0, 0], ["Fe", "4e", 0.25, 0.25, 0], ["Fe", "4h", 0.2601, 0, 0.5], ["Pt", "2b", 0.5, 0, 0], ["Pt", "4j", 0, 0.2362, 0.5]], "relaxed_in": "r²SCAN", "starting_structure": "a calculated one from the Alexandria database"}, "ground_state": {"method": "r²SCAN", "program": "our DFT code", "energy_above_hull_meV_per_atom": 32, "magnetic_order": "ferromagnetic"}, "notes_on_the_results": {"notes": ["Within 1.5 eV of the Fermi level the density of states, per eV and atom and averaged over about 0.1 eV, is highest (1.40) at the lower end of that range. Within 1.5 eV of the Fermi level it is lowest (0.53) at +0.55 eV."]}, "run_times": {"this_property": ["Our DFT code, r²SCAN single point with density of states (8 atoms, 441 k-points, 2,873-point k-mesh for the density of states, spin-polarised): 45 s on 16 vCPUs (AMD EPYC)."]}}